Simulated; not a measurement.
{"formula": "C9H14CuF3O3S", "space_group": "P-1", "property": "orbital make-up of the electronic states", "method": {"name": "r²SCAN+rVV10, with Löwdin's projections of the states", "program": "our DFT code", "known_error": "In our tests on 61 crystals, our DFT code and VASP agreed within 0.05 eV on a centre and 1 point on a share nine times in ten, but another choice of orbitals often changes a share by 10 to 60% of itself, and typically moves a centre by 0.1 eV, or by 0.3 for an early metal's d and 0.7 for a metal's p."}, "notes": ["Our DFT code projects the states on free atoms' orbitals, made orthogonal by Löwdin's method, and our own script averages over energy, so counts and shares are approximate.", "A shell's centre is the mean energy of the middle 80% of its filled states, over all its element's atoms, and its marks are the means around their 10% and 90% points. Its count includes its share of the bonds, so a formally empty shell has one too.", "Energies are from the valence-band top, and states are counted down to −12 eV. A shell may have gaps between its marks, so its centre is a mean and needn't be a level. Weight in a distant band can pull a mark far out, and the centre too.", "The shares of the highest filled and the lowest empty state are means over any states that are degenerate with them. Those within 0.3 eV can differ, since a flatter band nearby can outweigh that state.", "The rest of the states lies in shells that aren't named, such as most elements' outer s, or in no orbital, as between the atoms. Most metals' empty p shells aren't projected on, so their neighbours' counts and shares take in part of that weight.", "The remaining notes are on the crystal's structure and ground state.", "r²SCAN binds monovalent Cu in oxides too weakly against divalent Cu and the metal, by about 0.1 eV for each Cu atom in our test against measurement. So it makes Cu₂O unstable against CuO and Cu, though the real one is stable.", "r²SCAN+rVV10 puts Cu's and Ag's filled d levels too high, so such a compound's gap is typically 0.6 to 1.1 eV too narrow, and can close."], "caution": "Some of these results are doubtful; see the notes after them.", "structure": {"cell": {"a": 4.962, "b": 10.735, "c": 11.194, "alpha": 89.83, "beta": 78.53, "gamma": 82.31}, "sites": [["Cu", "2i", 0.1464, 0.1237, 0.4107], ["H", "2i", 0.0602, 0.6758, 0.0537], ["H", "2i", 0.0262, 0.4935, 0.1958], ["H", "2i", 0.1235, 0.8826, 0.9691], ["H", "2i", 0.1467, 0.6775, 0.6236], ["H", "2i", 0.1737, 0.6664, 0.8959], ["H", "2i", 0.2062, 0.8702, 0.7176], ["H", "2i", 0.1922, 0.0029, 0.1441], ["H", "2i", 0.2164, 0.1226, 0.9512], ["H", "2i", 0.2543, 0.4484, 0.9785], ["H", "2i", 0.3011, 0.3999, 0.3507], ["H", "2i", 0.3847, 0.4982, 0.1604], ["H", "2i", 0.3935, 0.1262, 0.1385], ["H", "2i", 0.4442, 0.3115, 0.0181], ["H", "2i", 0.4648, 0.2816, 0.2431], ["C", "2i", -0.0021, 0.1606, 0.2607], ["C", "2i", 0.0054, 0.3004, 0.0321], ["C", "2i", 0.0336, 0.2714, 0.3159], ["C", "2i", 0.0674, 0.1571, 0.0341], ["C", "2i", 0.1814, 0.1052, 0.1451], ["C", "2i", 0.2275, 0.4346, 0.1694], ["C", "2i", 0.2459, 0.3729, 0.0444], ["C", "2i", 0.2715, 0.345, 0.2733], ["C", "2i", 0.4068, 0.7315, 0.3071], ["O", "2i", 0.2517, 0.9392, 0.4408], ["O", "2i", 0.3351, 0.0695, 0.7222], ["O", "2i", 0.324, 0.1947, 0.5373], ["S", "2i", 0.484, 0.1331, 0.6227], ["F", "2i", 0.2691, 0.6625, 0.391], ["F", "2i", 0.2455, 0.7713, 0.2291], ["F", "2i", 0.3669, 0.3404, 0.7532]], "relaxed_in": "r²SCAN+rVV10", "starting_structure": "a measured one from the Crystallography Open Database"}, "values": {"filled_shells": {"Cu 3d": {"electrons_per_atom": 9.6, "centre_eV": -0.59, "lower_mark_eV": -2.4, "upper_mark_eV": -0.1}, "H 1s": {"electrons_per_atom": 0.7, "centre_eV": -4.75, "lower_mark_eV": -9.5, "upper_mark_eV": -2.0}, "C 2p": {"electrons_per_atom": 2.9, "centre_eV": -4.58, "lower_mark_eV": -9.2, "upper_mark_eV": -1.8}, "O 2p": {"electrons_per_atom": 4.8, "centre_eV": -4.62, "lower_mark_eV": -8.3, "upper_mark_eV": -2.3}, "S 3p": {"electrons_per_atom": 1.4, "centre_eV": -7.6, "lower_mark_eV": -10.6, "upper_mark_eV": -5.1}, "F 2p": {"electrons_per_atom": 5.1, "centre_eV": -7.0, "lower_mark_eV": -10.5, "upper_mark_eV": -5.0}}, "shares_within_0.3_eV_of_the_valence_band_top_percent": {"Cu 3d": 68, "C 2p": 18, "O 2p": 5, "H 1s": 1, "the rest": 7}, "shares_within_0.3_eV_of_the_conduction_band_bottom_percent": {"C 2p": 67, "Cu 3d": 11, "H 1s": 5, "S 3p": 1, "O 2p": 1, "the rest": 15}, "shares_of_the_highest_filled_state_percent": {"Cu 3d": 67, "C 2p": 19, "O 2p": 6, "H 1s": 1, "the rest": 7}, "shares_of_the_lowest_empty_state_percent": {"C 2p": 64, "Cu 3d": 10, "H 1s": 7, "S 3p": 2, "O 2p": 1, "the rest": 17}}, "ground_state": {"method": "r²SCAN+rVV10", "program": "our DFT code", "energy_above_hull_meV_per_atom": 240, "magnetic_order": "none"}, "notes_on_the_results": {"notes": ["What a shell has below the lowest energy that is counted, as in the 2s bands of N, O and F, is left out, so its count can be short. That limit may run through a band here, so the marks and centres of S 3p and F 2p may depend on it.", "The remaining notes are on the crystal's structure and ground state.", "Its volume ends 6% smaller than in the measured structure from which it began. The calculation leaves out thermal and zero-point expansion."]}, "run_times": {"this_property": ["Our DFT code, r²SCAN+rVV10 single point with density of states (62 atoms, 45 k-points, 360-point k-mesh for the density of states): 2.5 min on 16 vCPUs (AMD EPYC)."]}}